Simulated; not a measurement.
{"formula": "BaPbBr4", "space_group": "P4/mmm", "property": "effective masses", "method": {"name": "r²SCAN+rVV10 without spin–orbit coupling or phonons, as the bare bands' conductivity masses, averaged over each edge's carriers at 300 K", "program": "The DFT code and BoltzTraP2 26.3.1", "known_error": "Without spin–orbit coupling, masses in compounds of Tl, Pb, Bi, Po or At can be far off, and in our tests on two lead chalcogenides were about four times the measured ones or more."}, "notes": ["A carrier's mass is the harmonic mean over directions.", "The distance to the next band is the least at one k-point, among the states within 0.1 eV of the edge.", "Spin–orbit coupling on its heavy atoms can change the masses markedly.", "The remaining notes are on the crystal's structure and ground state.", "Without spin–orbit coupling, the gap in r²SCAN+rVV10 of a halide of Tl or Pb is typically about 10% too narrow.", "With spin–orbit coupling a gap in r²SCAN+rVV10 is usually too narrow, so it needn't be nearer the real one than the gap without."], "values": {"electron_mass_mₑ": 0.39, "electron_masses_by_direction_mₑ": {"in the ab plane": 0.3, "along c": 1.0}, "electron_density_of_states_mass_mₑ": 0.44, "effective_density_of_conduction_states_at_300_K_per_cm3": 7.4e+18, "conduction_bottom_at": "Z", "distance_to_the_next_conduction_band_eV": 1.48, "hole_mass_mₑ": 1.2, "hole_masses_by_direction_mₑ": {"in the ab plane": 1.0, "along c": 1.9}, "hole_density_of_states_mass_mₑ": 3.5, "effective_density_of_valence_states_at_300_K_per_cm3": 1.7e+20, "valence_top_at": "M", "distance_to_the_next_valence_band_eV": 0.0}, "structure": {"cell": {"a": 5.284, "c": 7.518}, "sites": [["Ba", "1a", 0, 0, 0], ["Pb", "1d", 0.5, 0.5, 0.5], ["Br", "4i", 0, 0.5, 0.2606]], "relaxed_in": "r²SCAN+rVV10", "starting_structure": "a calculated one from the Alexandria database"}, "ground_state": {"method": "r²SCAN+rVV10", "program": "dft", "energy_above_hull_meV_per_atom": 44, "magnetic_order": "none"}, "notes_on_the_results": {"notes": ["Two bands meet at the valence top, to within 5 meV."]}, "run_times": {"this_property": ["r²SCAN+rVV10 single point with band energies (6 atoms, 75 k-points, bands at 39 k-points): 9 s on 4 vCPUs (Intel Xeon).", "r²SCAN+rVV10 single point with band energies, 5 runs (6 atoms, 75 k-points): from 6 s (bands at 243 k-points) to 21 s (bands at 320 k-points) on 16 vCPUs, summing to 52 s.", "BoltzTraP2, band interpolation and Boltzmann transport (6 atoms, 7 bands, 685 irreducible k-points): 19 s on 4 vCPUs (Intel Xeon).", "Together these used 16 vCPU-minutes."]}}